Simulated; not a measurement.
{"formula": "ZrIrPdZn", "space_group": "F-43m", "property": "plasma frequency and Fermi velocity", "method": {"name": "r²SCAN", "program": "The DFT code and BoltzTraP2 26.3.1", "known_error": "In our tests on 28 metals, its plasma frequencies missed the measured ones by 13% in the median and were mostly too high, most of all in the magnets Fe and FeSn, at 1.7 and 2.6 times the measured."}, "notes": ["BoltzTraP2 interpolated the bands from 120 irreducible k-points. The sums over the Fermi surface are at 300 K, without spin–orbit coupling. The plasma frequency is Drude's, unscreened. All electrons are taken to have one mean free path λ, which isn't calculated. Correlations that make electrons heavier are left out."], "structure": {"cell": {"a": 6.349}, "sites": [["Zr", "4a", 0, 0, 0], ["Ir", "4c", 0.25, 0.25, 0.25], ["Pd", "4d", 0.75, 0.75, 0.75], ["Zn", "4b", 0.5, 0.5, 0.5]], "relaxed_in": "r²SCAN", "starting_structure": "a calculated one from the Alexandria database"}, "values": {"plasma_frequency_eV": 5.35, "rms_fermi_velocity_1e5_m_per_s": 5.81, "resistivity_times_mean_free_path_1e-16_ohm_m2": 10.3}, "ground_state": {"method": "r²SCAN", "program": "dft", "energy_above_hull_meV_per_atom": 81, "magnetic_order": "none"}, "notes_on_the_results": {"notes": ["On their own k-mesh, these sums have 0.52 states per eV and atom at the Fermi level."]}, "run_times": {"this_property": ["r²SCAN single point with band energies, 3 runs (4 atoms, 9×9×9 k-mesh): from 10 s (bands at 56 k-points) to 27 s (bands at 320 k-points) on 4 vCPUs (Intel Xeon), summing to 54 s.", "BoltzTraP2, band interpolation and Boltzmann transport, 2 runs (4 atoms, 3 bands): 6 s (120 irreducible k-points) and 7 s (56 irreducible k-points) on 4 vCPUs (AMD EPYC).", "Together these used 4.5 vCPU-minutes."]}}